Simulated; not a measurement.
{"material": "amorphous Ge₃₇Si₁₈Se₄₅", "family": "infrared chalcogenide glasses", "design": {"base": "Se", "second": "Ge", "second_percent": 37, "third": "Si", "third_percent": 18, "fourth": null, "fourth_percent": 0}, "nominal_atomic_percent": {"Ge": 37.0, "Se": 45.0, "Si": 18.0}, "method": "One cell of this glass, which learned potentials quenched from the melt and DFT then relaxed. One cell's values scatter about the glass's. The melts were cooled under a load, which was chosen to bring six trial glasses near their measured densities. So fast a quench leaves more disorder than a real glass has, and the composition may really crystallise or unmix. VASP then calculated the cells in r²SCAN+rVV10 at one k-point, without spin. A cell counts as relaxed if no force is over 0.15 eV/Å. A learned potential proposes how the ions follow a strain or a field, and directions in which it slides are pinned. That can leave one cell's modulus a fifth too high. The moduli are Voigt's averages, an upper bound. Neighbours are counted within 0.4 Å of the sum of their covalent radii but not across four-membered rings, and their means are over the atoms. The mean bond length averages each kind of bond's median. The formation energy is from the elements' crystals and molecules, whose runs had their own cutoff and k-meshes, with no correction. The electrons' responses are plain r²SCAN's. The spectrum is of independent electrons on a finer mesh, with the empty bands raised by HSE06's shift. Tauc's line is fitted where α is 100,000 to 400,000 per cm. The index is at 1550 nm, from that spectrum alone. The index leaves out the defects' absorption, below the Tauc gap or under 0.25 eV in r²SCAN. A nearly gapless cell's index can be a fifth from the others'.", "check_against_measurements": {"summary": "Against measurements on chalcogenide films and glasses, this method's mean error, and its root-mean-square error in a change, were: density 3% low and 4% (32 cases, and 1 with no value); Young's modulus 14% low and 20% (32 cases); index 7% high and 11% (18 cases); dielectric constant κ 4% high and 24% (8 cases, and 2 with no value); Tauc gap 22% low and 29% (27 cases). Over amorphous materials of all sorts, they were 1% high and 2% for 50 bond lengths, and 1% high and 13% for 53 coordination numbers. Between like materials the Tauc gap did no better than predicting no change. There were too few cases to judge dielectric constant κ. No formation energy or thermal conductivity was compared.", "properties": {"density": {"bar": "met", "least_change_taken_as_resolved": "10%"}, "Young's modulus": {"bar": "missed, with an error in a change of 20%, against a bar of 13% and 44% for predicting no change", "least_change_taken_as_resolved": "22%"}, "refractive index": {"bar": "missed, with an error in a change of 11%, against a bar of 3.5% and 22% for predicting no change", "least_change_taken_as_resolved": "13%"}, "mean bond length": {"bar": "missed, with an error in a change of 2.7% among films, against a bar of 2% and 22% for predicting no change", "least_change_taken_as_resolved": "4%"}, "mean coordination number": {"bar": "missed, with an error in a change of 13% (15% among films), against a bar of 10% and 69% for predicting no change", "least_change_taken_as_resolved": "17%"}}, "failed": {"Tauc gap, between like materials": "an error in a change of 29%, against a bar of 9% and 24% for predicting no change"}}, "atoms_in_the_cell": {"Ge": 37, "Se": 45, "Si": 18}, "density_g_per_cm3": 4.247, "youngs_modulus_gpa": 32.8, "mean_coordination": 3.08, "mean_bond_length_angstrom": 2.431, "formation_energy_ev_per_atom": -0.133, "static_dielectric_constant": 14.365, "refractive_index": 3.292, "tauc_gap_ev": 0.956, "bulk_modulus_gpa": 24.462, "shear_modulus_gpa": 12.848, "electronic_dielectric_constant": 9.659, "hse06_gap_between_levels_at_gamma_ev": 0.777, "failures": [], "structure_from_the_learned_potential": {"cubic_cell_side_angstrom": 13.846, "positions_angstrom": {"Ge": [[9.16, 2.436, 3.66], [2.732, 6.825, 1.061], [11.89, 12.808, 2.016], [6.153, 13.274, 8.517], [6.041, 9.598, 3.066], [13.619, 13.138, 9.013], [12.682, 1.391, 10.672], [10.176, 4.703, 11.947], [5.348, 7.156, 8.945], [8.636, 4.69, 0.003], [8.42, 11.092, 10.619], [7.946, 8.139, 2.042], [8.107, 12.633, 0.811], [0.121, 4.104, 0.08], [6.774, 5.945, 10.562], [7.388, 11.157, 8.304], [8.477, 2.087, 9.576], [9.691, 11.287, 2.238], [8.693, 13.054, 12.222], [7.335, 1.095, 11.441], [10.601, 4.615, 8.384], [5.069, 0.236, 10.651], [8.839, 11.744, 6.261], [2.263, 5.047, 8.379], [11.107, 13.767, 12.329], [8.629, 4.5, 9.863], [0.481, 3.38, 2.55], [13.532, 9.007, 1.615], [9.007, 0.402, 5.816], [10.896, 2.215, 9.212], [8.956, 6.453, 3.716], [12.001, 3.123, 12.538], [0.489, 12.246, 12.826], [7.82, 0.905, 2.102], [5.119, 5.658, 0.331], [13.137, 10.357, 8.77], [7.353, 6.769, 0.151]], "Se": [[8.918, 7.773, 7.144], [2.043, 6.683, 6.062], [5.904, 11.578, 0.798], [11.513, 6.714, 12.107], [0.464, 13.471, 6.587], [4.699, 9.534, 6.236], [9.844, 4.567, 2.085], [1.565, 8.38, 3.155], [5.5, 5.881, 6.977], [5.484, 4.347, 11.969], [13.46, 11.183, 3.219], [11.623, 1.839, 3.68], [13.592, 3.422, 6.66], [1.973, 13.406, 10.037], [0.758, 6.419, 13.534], [5.103, 7.134, 3.606], [6.399, 2.667, 6.304], [1.827, 2.886, 12.65], [0.885, 0.001, 0.917], [8.304, 10.503, 4.21], [11.088, 7.891, 4.049], [12.413, 7.826, 7.631], [6.304, 0.005, 3.781], [3.041, 7.108, 9.713], [11.917, 11.742, 13.523], [3.201, 12.135, 3.412], [9.686, 9.322, 0.899], [4.398, 13.217, 6.866], [1.341, 10.008, 7.33], [2.876, 2.472, 5.581], [2.61, 4.873, 2.717], [5.855, 4.151, 2.178], [10.855, 1.592, 0.18], [0.241, 5.014, 9.863], [10.571, 10.023, 10.642], [6.8, 9.666, 11.686], [4.037, 10.511, 9.876], [0.518, 9.415, 10.791], [4.289, 2.323, 9.157], [13.082, 5.31, 3.569], [10.085, 4.205, 6.062], [4.155, 1.001, 0.851], [11.099, 10.895, 6.385], [11.122, 0.788, 7.172], [1.614, 10.359, 0.354]], "Si": [[10.022, 7.815, 10.83], [2.063, 1.649, 9.204], [1.412, 11.966, 2.003], [11.674, 2.579, 5.797], [10.797, 8.637, 6.126], [4.333, 7.324, 5.668], [6.104, 2.21, 1.053], [0.793, 2.944, 10.644], [10.51, 7.01, 8.637], [7.852, 7.663, 11.846], [5.536, 9.544, 8.399], [4.506, 1.611, 6.873], [4.885, 13.126, 2.18], [1.228, 1.674, 6.978], [2.166, 9.358, 9.284], [1.216, 6.255, 3.896], [7.128, 2.93, 12.973], [7.576, 1.143, 7.58]]}}, "structure_relaxed_by_dft": {"cubic_cell_side_angstrom": 13.818, "positions_angstrom": {"Ge": [[9.107, 2.369, 3.732], [2.786, 6.857, 1.053], [11.772, 12.794, 2.077], [6.157, 13.227, 8.539], [6.042, 9.613, 2.988], [13.286, 12.968, 8.733], [12.461, 1.649, 10.899], [10.143, 4.814, 12.01], [5.446, 7.158, 8.94], [8.569, 4.771, 0.058], [8.493, 11.128, 10.561], [7.963, 8.093, 2.1], [8.102, 12.581, 0.766], [0.193, 4.089, 0.103], [6.84, 6.012, 10.595], [7.444, 11.126, 8.265], [8.405, 2.166, 9.531], [9.681, 11.201, 2.153], [8.686, 13.095, 12.153], [7.265, 1.139, 11.401], [10.616, 4.709, 8.381], [5.008, 0.145, 10.691], [8.788, 11.769, 6.152], [2.373, 4.945, 8.244], [11.067, 0.025, 12.385], [8.646, 4.561, 9.864], [0.521, 3.382, 2.582], [13.505, 8.956, 1.705], [8.993, 0.464, 5.8], [10.827, 2.281, 9.186], [8.874, 6.43, 3.807], [11.91, 3.281, 12.691], [0.444, 12.227, 12.791], [7.83, 0.867, 2.081], [5.027, 5.629, 0.321], [13.377, 10.272, 8.623], [7.228, 6.802, 0.2]], "Se": [[8.903, 7.871, 7.205], [2.091, 6.586, 6.094], [5.873, 11.543, 0.735], [11.58, 6.779, 12.097], [0.35, 13.304, 6.359], [4.755, 9.473, 6.235], [9.812, 4.624, 2.119], [1.443, 8.457, 3.418], [5.539, 5.812, 7.012], [5.454, 4.375, 11.928], [13.383, 11.162, 3.193], [11.594, 1.848, 3.671], [13.606, 3.352, 6.63], [1.708, 13.133, 9.875], [0.86, 6.383, 13.474], [5.138, 7.112, 3.62], [6.307, 2.6, 6.222], [1.794, 2.749, 12.581], [0.9, 0.014, 0.878], [8.267, 10.447, 4.146], [11.054, 7.894, 4.083], [12.411, 7.989, 7.708], [6.271, 13.776, 3.745], [3.135, 7.005, 9.725], [11.807, 11.775, 13.522], [3.153, 12.137, 3.395], [9.76, 9.171, 0.893], [4.412, 13.07, 6.864], [1.54, 9.903, 7.259], [2.842, 2.302, 5.495], [2.617, 4.888, 2.709], [5.865, 4.165, 2.177], [10.763, 1.673, 0.285], [0.331, 4.897, 9.819], [10.648, 10.074, 10.65], [6.857, 9.75, 11.666], [4.069, 10.47, 9.867], [0.544, 9.3, 10.666], [4.168, 2.16, 9.14], [13.048, 5.317, 3.546], [10.129, 4.315, 6.051], [4.188, 1.025, 0.805], [11.07, 10.978, 6.314], [11.08, 0.839, 7.169], [1.585, 10.32, 0.337]], "Si": [[10.036, 7.89, 10.904], [1.945, 1.411, 9.092], [1.378, 11.942, 1.964], [11.65, 2.628, 5.767], [10.76, 8.72, 6.109], [4.369, 7.252, 5.682], [6.134, 2.224, 1.05], [0.785, 2.787, 10.556], [10.486, 7.113, 8.704], [7.872, 7.739, 11.914], [5.573, 9.526, 8.39], [4.462, 1.49, 6.836], [4.843, 13.094, 2.142], [1.161, 1.506, 6.848], [2.293, 9.206, 9.248], [1.209, 6.265, 3.884], [7.117, 2.978, 12.946], [7.53, 1.169, 7.552]]}}, "run_times": ["melt and quench on a learned NEP in LAMMPS, and an anneal on PET-MAD-S 1.6, 6 runs (100 atoms): 889 to 1,279 s each on 4 vCPUs (AMD EPYC, Intel Xeon).", "r²SCAN+rVV10 relaxation in VASP, 6 runs (100 atoms): 501 to 879 s each on 16 vCPUs (AMD EPYC, Intel Xeon).", "r²SCAN response to a field in VASP, 4 runs (100 atoms): 1,395 to 2,387 s each on 16 vCPUs (AMD EPYC, Intel Xeon).", "r²SCAN+rVV10 force constants in VASP, 4 runs (100 atoms): 427 to 609 s each on 16 vCPUs (AMD EPYC, Intel Xeon).", "r²SCAN+rVV10 elastic constants in VASP, 6 runs (100 atoms): 692 to 967 s each on 16 vCPUs (AMD EPYC, Intel Xeon).", "HSE06 levels in VASP, 4 runs (100 atoms): 107 to 174 s each on 16 vCPUs (AMD EPYC, Intel Xeon).", "r²SCAN optical spectrum in VASP, 4 runs (100 atoms): 391 to 599 s each on 16 vCPUs (AMD EPYC, Intel Xeon)."]}